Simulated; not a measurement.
{"formula": "BaO", "space_group": "Fm-3m", "property": "core-level binding energy in X-ray photoemission", "of": {"line": "O 1s"}, "method": {"name": "HSE06 without the valence electrons' spin–orbit coupling, with a core electron taken out of one atom in a supercell of 32 atoms, and the valence electrons relaxed (ΔSCF)", "program": "dft", "known_error": "In our tests without moments, this calculation in HSE06 missed 25 measured lines of B to Ti by 0.45 eV on average, mostly on the low side."}, "notes": ["The hole leaves the supercell charged. The DFT code adds 0.61 eV for its periodic images, with the electrons' permittivity of 3.9 that it gives in r²SCAN.", "Counted from the valence band's top, an energy tells as much of that top as of the atom's charge, and a spectrum that is counted from the Fermi level would lie higher.", "The energies are the calculation's own, with no measured line to set their scale. In the supercell, the DFT code's search for a lower state of the electrons was off. Satellites, vibrations and surfaces are left out.", "The remaining notes are on the crystal's structure and ground state.", "The gap in r²SCAN is typically 20 to 30% too narrow, by our tests."], "values": {"binding_energy_from_the_valence_band_top_eV": 525.76, "counted_from": "the valence band's top"}, "structure": {"cell": {"a": 5.544}, "sites": [["Ba", "4a", 0, 0, 0], ["O", "4b", 0.5, 0.5, 0.5]], "relaxed_in": "r²SCAN", "starting_structure": "a measured one from the Crystallography Open Database"}, "ground_state": {"method": "r²SCAN", "program": "dft", "energy_above_hull_meV_per_atom": 0, "magnetic_order": "none"}, "notes_on_the_results": {"notes": ["The same calculation in plain r²SCAN gives 527.18 eV. Part of that difference is the core's own, and alike in all of the element's crystals."]}, "run_times": {"this_property": ["HSE06 single point (2 atoms, 128 k-points): 4 s on 16 vCPUs (AMD EPYC).", "r²SCAN DFPT permittivity and Born charges with their ground state (2 atoms, 432 k-points, 432-point k-mesh for the density and further k-points of its own for the field's response): 4 s on 4 vCPUs (AMD EPYC).", "pydefect, image-charge correction: 2 s on 4 vCPUs (AMD EPYC).", "HSE06 ΔSCF core-level binding energy from a ground state and a spin-polarised core-hole run (32 atoms, 2×2×2 k-mesh): 3.1 min on 16 vCPUs (AMD EPYC).", "r²SCAN single point (2 atoms, 128 k-points): 3 s on 4 vCPUs (AMD EPYC).", "r²SCAN ΔSCF core-level binding energy from a ground state and a spin-polarised core-hole run (32 atoms, 2×2×2 k-mesh): 15 s on 16 vCPUs (AMD EPYC).", "Together these used 56 vCPU-minutes."]}}